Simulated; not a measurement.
{"material": "amorphous Si₆₂B₃₃H₅ at 2.071 g/cm³", "family": "covalent amorphous films", "design": {"base": "Si", "second": "H", "second_percent": 5, "third": "B", "third_percent": 33, "fourth": null, "fourth_percent": 0, "packing": 89}, "nominal_atomic_percent": {"B": 33.0, "H": 5.0, "Si": 62.0}, "method": "One cell of this glass, which learned potentials quenched from the melt and DFT then relaxed. One cell's values scatter about the glass's. Springs hindered gas molecules from forming while it was hot, and where there is Si they also hinder any O from bonding to C or H. The density is an input. So fast a quench leaves far more dangling bonds than a real film has, and the composition may really crystallise or unmix. VASP then calculated the cells in r²SCAN+rVV10 at one k-point, without spin. A cell counts as relaxed if no force is over 0.15 eV/Å. A learned potential proposes how the ions follow a strain or a field, and directions in which it slides are pinned. That can leave one cell's modulus a fifth too high. The moduli are Voigt's averages, an upper bound. Neighbours are counted within 0.4 Å of the sum of their covalent radii but not across four-membered rings, and their means are over the atoms other than hydrogen. The mean bond length averages each kind of bond's median, and leaves out bonds to hydrogen. The formation energy is from the elements' crystals and molecules, whose runs had their own cutoff and k-meshes, with no correction. The electrons' responses are plain r²SCAN's. The spectrum is of independent electrons on a finer mesh, with the empty bands raised by HSE06's shift. The index is at 633 nm, from ε∞ in a finite field, with that spectrum's dispersion. A defect's absorption can pull a cell's index below √ε∞.", "check_against_measurements": {"summary": "Against measurements on deposited films, at their measured densities, this method's mean error, and its root-mean-square error in a change, were: Young's modulus 15% high and 31% (9 cases, and 4 with no value); index 31% high and 76% (10 cases, and 7 with no value); dielectric constant κ 4% low and 23% (13 cases, and 1 with no value). Over amorphous materials of all sorts, they were 1% high and 2% for 50 bond lengths, and 1% high and 13% for 53 coordination numbers. The index did no better than predicting no change. No formation energy or thermal conductivity was compared.", "properties": {"Young's modulus": {"bar": "missed, with an error in a change of 31%, against a bar of 22% and 143% for predicting no change", "least_change_taken_as_resolved": "37%"}, "dielectric constant κ": {"bar": "missed, with an error in a change of 23%, against a bar of 15% and 40% for predicting no change", "least_change_taken_as_resolved": "27%"}, "mean bond length": {"bar": "missed, with an error in a change of 2.7% among films, against a bar of 2% and 22% for predicting no change", "least_change_taken_as_resolved": "4%"}, "mean coordination number": {"bar": "missed, with an error in a change of 13% (15% among films), against a bar of 10% and 69% for predicting no change", "least_change_taken_as_resolved": "17%"}}, "failed": {"refractive index": "an error in a change of 76%, against a bar of 3.5% and 18% for predicting no change"}}, "atoms_in_the_cell": {"B": 35, "H": 5, "Si": 66}, "density_g_per_cm3": 2.071, "youngs_modulus_gpa": 111.945, "mean_coordination": 4.485, "mean_bond_length_angstrom": 2.134, "formation_energy_ev_per_atom": 0.3, "pressure_gpa": -3.412, "bulk_modulus_gpa": 61.735, "shear_modulus_gpa": 46.73, "failures": [], "structure_from_the_learned_potential": {"cubic_cell_side_angstrom": 12.15, "positions_angstrom": {"B": [[4.735, 7.441, 4.426], [3.602, 6.449, 3.517], [6.253, 11.82, 2.033], [7.442, 2.638, 3.5], [9.022, 9.608, 1.715], [6.723, 3.933, 2.409], [7.552, 5.086, 4.984], [4.293, 5.51, 2.102], [6.441, 3.91, 4.268], [8.317, 7.903, 6.315], [4.502, 11.677, 2.077], [8.497, 5.837, 3.725], [7.933, 3.377, 5.077], [9.538, 4.531, 2.978], [5.328, 6.231, 3.387], [9.431, 8.267, 7.564], [6.713, 7.173, 11.793], [1.771, 9.641, 9.569], [9.769, 10.389, 2.961], [9.124, 3.047, 3.862], [8.064, 5.105, 2.153], [8.973, 11.139, 6.685], [5.313, 4.219, 1.387], [2.322, 5.761, 4.555], [6.571, 8.959, 11.746], [9.253, 4.593, 4.755], [8.179, 9.497, 7.219], [10.087, 7.494, 6.091], [9.979, 8.715, 2.887], [5.619, 10.291, 2.621], [3.284, 7.006, 5.214], [11.375, 9.818, 3.142], [9.747, 9.981, 7.836], [8.446, 3.319, 2.213], [6.8, 5.423, 3.403]], "H": [[10.081, 12.029, 9.961], [8.182, 11.966, 7.032], [7.876, 2.726, 6.08], [2.068, 10.747, 9.194], [0.252, 3.089, 11.899]], "Si": [[10.934, 10.952, 1.463], [8.831, 11.475, 4.323], [7.245, 0.331, 0.116], [5.309, 8.203, 8.542], [1.434, 11.81, 0.396], [10.786, 5.626, 5.712], [7.117, 9.926, 1.253], [9.087, 7.662, 4.312], [3.606, 5.268, 8.375], [11.924, 6.74, 9.295], [4.767, 6.677, 6.737], [0.949, 6.095, 11.233], [7.121, 6.241, 6.523], [5.436, 3.533, 7.908], [11.433, 1.024, 1.014], [1.192, 7.808, 0.661], [2.33, 2.492, 3.371], [0.046, 2.249, 2.885], [10.456, 1.639, 4.29], [9.094, 2.197, 0.546], [5.095, 11.788, 7.266], [2.671, 3.897, 5.286], [10.6, 12.135, 5.858], [8.331, 6.127, 0.429], [6.558, 10.162, 8.281], [11.994, 10.499, 4.935], [7.619, 9.561, 5.233], [10.755, 9.596, 11.671], [0.978, 9.745, 11.426], [11.911, 7.896, 2.569], [1.796, 3.903, 7.563], [3.876, 11.891, 0.093], [11.299, 9.032, 6.739], [9.575, 4.628, 9.051], [9.474, 7.029, 9.164], [11.798, 4.42, 0.098], [7.384, 10.494, 10.599], [3.578, 0.55, 3.676], [3.28, 3.025, 9.351], [4.413, 3.384, 11.853], [5.319, 1.291, 11.219], [3.273, 7.298, 1.694], [3.777, 10.227, 6.043], [4.703, 9.748, 11.492], [4.916, 1.396, 8.883], [7.029, 6.926, 9.834], [2.102, 11.06, 4.658], [5.312, 0.905, 5.268], [4.96, 3.25, 5.546], [0.353, 5.986, 3.993], [2.417, 10.832, 2.347], [0.92, 8.473, 8.184], [2.736, 8.234, 6.659], [3.227, 3.852, 1.64], [4.15, 9.45, 1.577], [5.049, 6.051, 0.149], [3.269, 6.267, 10.567], [5.409, 9.391, 4.463], [7.302, 4.963, 8.499], [11.689, 4.897, 7.82], [7.011, 0.689, 3.622], [9.917, 7.865, 0.898], [11.504, 4.481, 2.457], [9.636, 10.607, 9.805], [9.551, 4.288, 11.418], [3.444, 8.58, 9.96]]}}, "structure_relaxed_by_dft": {"cubic_cell_side_angstrom": 12.15, "positions_angstrom": {"B": [[4.753, 7.399, 4.539], [3.614, 6.473, 3.588], [6.247, 11.756, 2.05], [7.452, 2.638, 3.482], [8.993, 9.6, 1.725], [6.736, 3.932, 2.384], [7.564, 5.082, 4.983], [4.384, 5.511, 2.048], [6.452, 3.903, 4.258], [8.331, 7.922, 6.321], [4.454, 11.516, 2.092], [8.498, 5.841, 3.718], [7.947, 3.375, 5.072], [9.546, 4.549, 2.964], [5.304, 6.19, 3.409], [9.465, 8.342, 7.579], [6.736, 7.188, 11.739], [1.798, 9.674, 9.599], [9.739, 10.426, 2.956], [9.138, 3.048, 3.839], [8.064, 5.118, 2.142], [8.919, 11.162, 6.643], [5.346, 4.218, 1.321], [2.324, 5.789, 4.547], [6.546, 8.989, 11.738], [9.266, 4.588, 4.742], [8.19, 9.56, 7.218], [10.079, 7.444, 6.197], [9.966, 8.751, 2.946], [5.575, 10.24, 2.68], [3.23, 7.075, 5.265], [11.367, 9.826, 3.146], [9.792, 10.03, 7.859], [8.46, 3.323, 2.199], [6.807, 5.429, 3.406]], "H": [[10.128, 12.04, 10.033], [8.151, 12.027, 6.977], [7.896, 2.725, 6.08], [2.154, 10.776, 9.24], [0.25, 3.084, 11.886]], "Si": [[10.863, 10.961, 1.429], [8.814, 11.524, 4.301], [7.245, 0.28, 0.112], [5.277, 8.24, 8.54], [1.449, 11.779, 0.465], [10.818, 5.595, 5.71], [7.1, 9.939, 1.254], [9.03, 7.67, 4.342], [3.599, 5.245, 8.314], [12.013, 6.722, 9.263], [4.737, 6.696, 6.749], [0.98, 6.084, 11.229], [7.101, 6.26, 6.5], [5.442, 3.49, 7.901], [11.376, 1.034, 1.031], [1.197, 7.811, 0.662], [2.347, 2.492, 3.32], [0.06, 2.288, 2.871], [10.496, 1.684, 4.318], [9.074, 2.203, 0.512], [5.128, 11.826, 7.266], [2.705, 3.917, 5.212], [10.592, 12.145, 5.853], [8.329, 6.134, 0.417], [6.56, 10.179, 8.292], [11.972, 10.494, 4.938], [7.622, 9.579, 5.223], [10.82, 9.558, 11.669], [1.009, 9.736, 11.448], [11.891, 7.908, 2.544], [1.805, 3.88, 7.504], [3.895, 11.816, 0.07], [11.327, 9.058, 6.782], [9.539, 4.655, 9.011], [9.607, 7.025, 9.148], [11.792, 4.422, 0.065], [7.412, 10.486, 10.589], [3.522, 0.506, 3.689], [3.278, 3.006, 9.301], [4.404, 3.369, 11.79], [5.296, 1.261, 11.259], [3.201, 7.213, 1.749], [3.776, 10.271, 6.131], [4.665, 9.692, 11.504], [4.935, 1.378, 8.913], [6.954, 6.919, 9.766], [2.09, 11.05, 4.74], [5.29, 0.908, 5.233], [4.967, 3.251, 5.525], [0.354, 6.028, 3.988], [2.369, 10.763, 2.429], [0.941, 8.507, 8.229], [2.72, 8.314, 6.709], [3.239, 3.876, 1.572], [4.123, 9.383, 1.578], [5.077, 6.034, 0.07], [3.279, 6.229, 10.524], [5.382, 9.379, 4.548], [7.252, 4.948, 8.464], [11.718, 4.87, 7.819], [6.974, 0.701, 3.603], [9.894, 7.876, 0.931], [11.509, 4.525, 2.422], [9.673, 10.621, 9.844], [9.54, 4.31, 11.384], [3.422, 8.536, 9.969]]}}, "run_times": ["melt and quenches on learned NEPs in LAMMPS, and an anneal on PET-MAD-S 1.6, 6 runs (101 to 106 atoms): 2,231 to 5,344 s each on 4 vCPUs (AMD EPYC, Intel Xeon).", "r²SCAN+rVV10 relaxation in VASP, 6 runs (101 to 106 atoms): 286 to 1,062 s each on 16 vCPUs (AMD EPYC).", "r²SCAN response to a field in VASP, 3 runs (104 to 105 atoms): 828 to 1,594 s each on 16 vCPUs (AMD EPYC, Intel Xeon).", "r²SCAN+rVV10 force constants in VASP, 3 runs (104 to 105 atoms): 366 to 943 s each on 16 vCPUs (AMD EPYC).", "r²SCAN+rVV10 elastic constants in VASP, 6 runs (101 to 106 atoms): 620 to 1,043 s each on 16 vCPUs (AMD EPYC, Intel Xeon).", "HSE06 levels in VASP, 4 runs (101 to 105 atoms): 64 to 155 s each on 16 vCPUs (AMD EPYC).", "r²SCAN optical spectrum in VASP, 4 runs (101 to 105 atoms): 261 to 464 s each on 16 vCPUs (AMD EPYC).", "r²SCAN response to a field in VASP, with no result: 76 s on 16 vCPUs (AMD EPYC)."]}